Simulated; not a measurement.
{"formula": "TaRu", "space_group": "Pm-3m", "property": "magnetic ordering temperature, exchange couplings and magnons", "method": {"name": "r²SCAN linear response, with a classical Monte Carlo", "program": "The DFT code and UppASD 6.0.2"}, "notes": ["The spins are turned slightly, with all the electrons free to relax, and the energy is mapped on E = −Σ J e·e over pairs of unit vectors, so a positive J favours parallel spins.", "The Curie–Weiss temperature is much rougher than an ordering temperature, and can have the wrong sign where couplings compete.", "A coupling's neighbours are the number of such pairs that an atom of its first site has, on average.", "The values leave out spin–orbit coupling.", "The remaining notes are on the crystal's structure and ground state.", "A real form can lie above another if it is made at high pressure or temperature. DFT can also misrank two forms, as r²SCAN puts rutile above anatase, and hcp Co above bcc.", "The magnetic orders were compared without spin–orbit coupling, which is strong on Ru, and can change which is lowest.", "r²SCAN can give a metal moments that are too large, or that the real one lacks, and can choose the wrong order."], "caution": "Some of these results are doubtful; see the notes after them.", "structure": {"cell": {"a": 3.16}, "sites": [["Ta", "1a", 0, 0, 0], ["Ru", "1b", 0.5, 0.5, 0.5]], "relaxed_in": "r²SCAN", "starting_structure": "a calculated one from the Materials Project"}, "values": {"curie_temperature_K": 257, "mean_field_temperature_K": 294, "curie_weiss_temperature_K": 294, "model_keeps_the_order": true, "magnon_bandwidth_meV": 397, "spin_wave_stiffness_meV_Å2": 1390, "exchange_stiffness_pJ_per_m": 9.6, "mean_spins_with_what_they_induce_μB": {"Ru": 0.54}, "chief_couplings": [{"pair": "Ru–Ru", "distance_Å": 3.16, "neighbours": 6, "J_meV": 7.58}, {"pair": "Ru–Ru", "distance_Å": 6.32, "neighbours": 6, "J_meV": 4.09}, {"pair": "Ru–Ru", "distance_Å": 7.07, "neighbours": 24, "J_meV": -0.21}, {"pair": "Ru–Ru", "distance_Å": 7.74, "neighbours": 24, "J_meV": 0.1}, {"pair": "Ru–Ru", "distance_Å": 9.48, "neighbours": 6, "J_meV": 0.95}, {"pair": "Ru–Ru", "distance_Å": 9.48, "neighbours": 24, "J_meV": 0.04}]}, "ground_state": {"method": "r²SCAN", "program": "dft", "energy_above_hull_meV_per_atom": 98, "magnetic_order": "ferromagnetic"}, "notes_on_the_results": {"notes": ["In this calculation it is a metal.", "All of one atom's couplings add up to: Ru +76.0 meV. The model fades them out between 12 and 24 Å, and each sum is of the faded ones, though the chief couplings are given whole.", "In the model this order is stable against every small turn, so no spiral, canting or other order lies lower.", "Moments this small change their size as they turn, which the model leaves out, so the temperatures may be wrong by a factor of two or more.", "The magnons are from linear spin-wave theory without anisotropy. The higher magnons would be broadened by the electrons' spin flips. The model holds these small moments at a fixed size, so its magnons may be far off.", "The response is on a k-mesh of 6,912 points, with a smearing of 0.1 eV.", "A metal's distant couplings converge slowly. In our test on 142 metals of up to 16 atoms, by the force theorem, a k-mesh 1.5 times as fine, with the couplings faded out by 36 Å, changed the mean-field temperature by a median 1%. It changed those stiffnesses and magnon speeds that we would give as values by a median 3%, and one in ten by over 14%, and it reversed the order's stability against small turns in 9 of the metals.", "The remaining notes are on the crystal's structure and ground state.", "The crystal lies 98 meV per atom above another structure of this formula, one from our own calculations in space group P2/m."]}, "run_times": {"this_property": ["r²SCAN single point (2 atoms, 500 k-points, spin-polarised, light settings): 2 s on 4 vCPUs (AMD EPYC).", "r²SCAN single point with exchange couplings (2 atoms, 6,912 k-points, spin-polarised): 3.3 min on 4 vCPUs (Intel Xeon).", "UppASD, classical Heisenberg Monte Carlo temperature scan with the model's ground state and spin waves (1 spin and 919 couplings per cell, supercells of some thousands of spins): 4.8 min on 4 vCPUs (AMD EPYC).", "Together these used 33 vCPU-minutes."]}}